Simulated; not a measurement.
{"formula": "Mg8RhGa2", "space_group": "C2/m", "property": "orbital make-up of the electronic states", "method": {"name": "r²SCAN, with Löwdin's projections of the states", "program": "our DFT code", "known_error": "In our tests on 61 crystals, our DFT code and VASP agreed within 0.05 eV on a centre and 1 point on a share nine times in ten, but another choice of orbitals often changes a share by 10 to 60% of itself, and typically moves a centre by 0.1 eV, or by 0.3 for an early metal's d and 0.7 for a metal's p."}, "notes": ["Our DFT code projects the states on free atoms' orbitals, made orthogonal by Löwdin's method, and our own script averages over energy, so counts and shares are approximate.", "A shell's centre is the mean energy of the middle 80% of its filled states, over all its element's atoms, and its marks are the means around their 10% and 90% points. Its count includes its share of the bonds, so a formally empty shell has one too.", "Energies are from the Fermi level, and states are counted down to −12 eV, or −17 for Ga 4s and Ga 4p. A shell may have gaps between its marks, so its centre is a mean and needn't be a level. Weight in a distant band can pull a mark far out, and the centre too.", "Densities of states are of both spins, and are converged to about 5%, except beside narrow peaks and in dips. Those at the Fermi level are averaged over about 0.1 eV, so beside a steep edge they take in its tail."], "caution": "Some of these results are doubtful; see the notes after them.", "structure": {"cell": {"a": 15.328, "b": 4.557, "c": 6.692, "beta": 113.96}, "sites": [["Mg", "4i", 0.1026, 0, 0.4281], ["Mg", "4i", 0.1589, 0, 0.9247], ["Mg", "4i", 0.3173, 0, 0.748], ["Mg", "4i", 0.48, 0, 0.2101], ["Rh", "2a", 0, 0, 0], ["Ga", "4i", 0.3188, 0, 0.3238]], "relaxed_in": "r²SCAN", "starting_structure": "a calculated one from the Alexandria database"}, "values": {"filled_shells": {"Rh 4d": {"electrons_per_atom": 9.0, "centre_eV": -2.14, "lower_mark_eV": -3.0, "upper_mark_eV": -1.2}, "Ga 4s": {"electrons_per_atom": 1.7, "centre_eV": -6.34, "lower_mark_eV": -8.2, "upper_mark_eV": -2.5}, "Ga 4p": {"electrons_per_atom": 3.8, "centre_eV": -2.36, "lower_mark_eV": -4.8, "upper_mark_eV": -0.5}}, "states_at_the_fermi_level_per_eV_per_atom": 0.3, "mean_states_per_eV_per_atom_in_ranges_from_the_fermi_level": {"−1.5 to 0 eV": 0.41, "−0.3 to 0 eV": 0.32, "0 to 0.3 eV": 0.27, "0 to 1.5 eV": 0.31}, "shares_at_the_fermi_level_percent": {"Ga 4p": 40, "Rh 4d": 7, "Ga 4s": 2, "the rest": 50}, "states_at_the_fermi_level_per_eV_per_atom_of_its_element": {"Rh 4d": 0.21, "Ga 4s": 0.039, "Ga 4p": 0.66}}, "ground_state": {"method": "r²SCAN", "program": "our DFT code", "energy_above_hull_meV_per_atom": 38, "magnetic_order": "none"}, "notes_on_the_results": {"notes": ["Within 1.5 eV of the Fermi level the density of states, per eV and atom and averaged over about 0.1 eV, is highest (0.63) at the lower end of that range. Within 1.5 eV of the Fermi level it is lowest (0.25) at +0.35 eV.", "The rest of the states lies in shells that aren't named, such as most elements' outer s, or in no orbital, as between the atoms. At the Fermi level it is so large that the named shells are a poor description. Most metals' empty p shells aren't projected on, so their neighbours' counts and shares take in part of that weight."]}, "run_times": {"this_property": ["Our DFT code, r²SCAN single point with density of states (11 atoms, 384 k-points, 2,475-point k-mesh for the density of states): 51 s on 16 vCPUs (AMD EPYC)."]}}